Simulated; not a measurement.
{"formula": "Sr2Ag3Zn4Al", "space_group": "P-4m2", "property": "electric field gradients and quadrupole couplings", "method": {"name": "r²SCAN", "program": "dft", "known_error": "In our tests on 74 crystals, 83 quadrupole couplings of various elements lay typically 10% from the measured ones, and within 25% four times in five, though small ones can be far off."}, "notes": ["The gradients are for atoms at rest. Vzz is the tensor's principal value of largest size. A coupling is the size of eQVzz/h, for the isotope's tabulated quadrupole moment Q (Stone, IAEA, INDC(NDS)-0833, 2021). A site's number counts its element's sites in the structure's order."], "caution": "Some of these results are doubtful; see the notes after them.", "structure": {"cell": {"a": 4.375, "c": 11.192}, "sites": [["Sr", "2g", 0, 0.5, 0.2483], ["Ag", "1a", 0, 0, 0], ["Ag", "2g", 0, 0.5, 0.6331], ["Zn", "1c", 0.5, 0.5, 0.5], ["Zn", "1d", 0, 0, 0.5], ["Zn", "2g", 0, 0.5, 0.8693], ["Al", "1b", 0.5, 0.5, 0]], "relaxed_in": "r²SCAN", "starting_structure": "a calculated one from the Alexandria database"}, "values": {"sites": {"Sr": {"Vzz_1e21_V_per_m2": 1.81, "asymmetry": 0.05, "isotope": "87Sr", "quadrupole_coupling_size_MHz": 13.4, "highest_NQR_line_MHz": 2.23}, "Ag1": {"Vzz_1e21_V_per_m2": 4.79, "asymmetry": 0.0}, "Ag2": {"Vzz_1e21_V_per_m2": -4.63, "asymmetry": 0.2}, "Zn1": {"Vzz_1e21_V_per_m2": 0.07, "asymmetry": 0.0, "isotope": "67Zn", "quadrupole_coupling_size_MHz": 0.211, "highest_NQR_line_MHz": 0.063}, "Zn2": {"Vzz_1e21_V_per_m2": -0.53, "asymmetry": 0.0, "isotope": "67Zn", "quadrupole_coupling_size_MHz": 1.56, "highest_NQR_line_MHz": 0.468}, "Zn3": {"Vzz_1e21_V_per_m2": 2.17, "asymmetry": 0.35, "isotope": "67Zn", "quadrupole_coupling_size_MHz": 6.39, "highest_NQR_line_MHz": 1.87}, "Al": {"Vzz_1e21_V_per_m2": -1.08, "asymmetry": 0.0, "Vzz_axis": "along c", "isotope": "27Al", "quadrupole_coupling_size_MHz": 3.81, "highest_NQR_line_MHz": 1.14}}}, "ground_state": {"method": "r²SCAN", "program": "dft", "energy_above_hull_meV_per_atom": 56, "magnetic_order": "none"}, "notes_on_the_results": {"notes": ["At Al, a coarser mesh of k-points changes the gradient by 6%.", "By Löwdin's projections, Al's p orbital along the axis of Vzz holds 1.04 electrons, and the two across it 0.98 each on average. These counts move charge from anions to cations, so they compare only between sites with like neighbours, and to about 0.03 electron. In our tests an imbalance of under 0.2 electron followed the gradient poorly.", "At Sr, Ag1, Ag2, Zn1, Zn2 and Zn3, a coarser mesh of k-points may change the gradient by up to a quarter, or by 0.04 × 10²¹ V/m² where it is small."]}, "run_times": {"this_property": ["r²SCAN single point with electric field gradients (10 atoms, 1,960 k-points): 30 s on 16 vCPUs (AMD EPYC).", "r²SCAN single point with electric field gradients (10 atoms, 864 k-points): 51 s on 4 vCPUs (AMD EPYC).", "r²SCAN single point (10 atoms, 384 k-points): 36 s on 4 vCPUs (AMD EPYC).", "Together these used 14 vCPU-minutes."]}}